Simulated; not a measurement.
{"formula": "LuRhO3", "space_group": "Pnma", "property": "electric field gradients and quadrupole couplings", "method": {"name": "r²SCAN", "program": "dft", "known_error": "In our tests on 74 crystals, 83 quadrupole couplings of various elements lay typically 10% from the measured ones, and within 25% four times in five, though small ones can be far off."}, "notes": ["The gradients are for atoms at rest. Vzz is the tensor's principal value of largest size. A coupling is the size of eQVzz/h, for the isotope's tabulated quadrupole moment Q (Stone, IAEA, INDC(NDS)-0833, 2021). A site's number counts its element's sites in the structure's order.", "Spin–orbit coupling is left out, which can move the gradients at and beside Lu. In our tests it moved some heavy elements' by next to nothing, and Bi's in Bi₂Se₃ by over half.", "The remaining notes are on the crystal's structure and ground state.", "In our tests on compounds of Rh, Ir, Pd, Pt or Au with oxygen or a halogen, the gap in r²SCAN was typically 30 to 50% narrower than HSE06's, which may itself be too wide."], "structure": {"cell": {"a": 5.687, "b": 7.514, "c": 5.176}, "sites": [["Lu", "4c", 0.0846, 0.25, 0.4688], ["Rh", "4a", 0, 0, 0], ["O", "4c", 0.4426, 0.25, 0.6414], ["O", "8d", 0.1883, 0.5655, 0.6754]], "relaxed_in": "r²SCAN", "starting_structure": "a calculated one from the Materials Project"}, "values": {"sites": {"Lu": {"Vzz_1e21_V_per_m2": -21.8, "asymmetry": 0.59, "isotope": "175Lu", "quadrupole_coupling_size_MHz": 1841, "highest_NQR_line_MHz": 380}, "Rh": {"Vzz_1e21_V_per_m2": 2.79, "asymmetry": 0.73}, "O1": {"Vzz_1e21_V_per_m2": 9.44, "asymmetry": 0.68, "Vzz_axis": "along b", "isotope": "17O", "quadrupole_coupling_size_MHz": 5.84, "highest_NQR_line_MHz": 1.63}, "O2": {"Vzz_1e21_V_per_m2": 10.6, "asymmetry": 0.34, "Vzz_axis": "at 20° to its shortest bond (to Rh)", "isotope": "17O", "quadrupole_coupling_size_MHz": 6.58, "highest_NQR_line_MHz": 1.93}}}, "ground_state": {"method": "r²SCAN", "program": "dft", "energy_above_hull_meV_per_atom": 0, "magnetic_order": "none"}, "notes_on_the_results": {"notes": ["By Löwdin's projections, O1's p orbital along the axis of Vzz holds 1.51 electrons, and the two across it 1.72 each on average; O2's p orbital along the axis of Vzz holds 1.49 electrons, and the two across it 1.73 each on average. These counts move charge from anions to cations, so they compare only between sites with like neighbours, and to about 0.03 electron. In our tests such counts followed large changes of a gradient, but not always those of about 10%."]}, "run_times": {"this_property": ["r²SCAN single point with electric field gradients (20 atoms, 180 k-points): 30 s on 4 vCPUs (AMD EPYC).", "r²SCAN single point (20 atoms, 180 k-points): 43 s on 4 vCPUs (AMD EPYC).", "Together these used 4.9 vCPU-minutes."]}}